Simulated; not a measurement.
{"formula": "KAg2SbS4", "space_group": "I-42m", "property": "relaxed structure and ground state", "method": {"name": "LAK", "program": "VASP 6.6.1", "in_general": "The crystal is relaxed with density functional theory in VASP, a plane-wave PAW code, using LAK, a meta-GGA functional, with spin. DFT starts from a learned potential's guess (PET-MAD or PET-OMat) where that lies near the starting structure, and from the starting structure too where the guess goes far. A few collinear magnetic orders are tried wherever a moment survives, and the relaxation keeps the starting symmetry unless such an order lowers it. All this is at 0 K, for perfectly ordered crystals, without zero-point energy, spin–orbit coupling, a Hubbard U or long-range dispersion forces. VASP gives the energies, forces and stresses, and our own optimiser moves the atoms and the cell, with the stress corrected for the finite cutoff."}, "values": {"volume_Å3_per_atom": 26.82, "density_g_per_cm3": 3.91, "formation_energy_eV_per_atom": -0.57, "band_gap_eV": 1.14, "least_direct_gap_eV": 1.89, "magnetic_order": "none"}, "structure": {"cell": {"a": 6.951, "c": 8.882}, "sites": [["K", "2a", 0, 0, 0], ["Ag", "4d", 0, 0.5, 0.25], ["Sb", "2b", 0, 0, 0.5], ["S", "8i", 0.1985, 0.1985, 0.35]], "relaxed_in": "LAK", "starting_structure": "a measured one from the Crystallography Open Database", "before_relaxation": {"space_group": "I-42m", "cell": {"a": 6.886, "c": 8.438}, "sites": [["K", "2a", 0, 0, 0], ["Ag", "4d", 0, 0.5, 0.25], ["Sb", "2b", 0, 0, 0.5], ["S", "8i", 0.199, 0.199, 0.342]]}}, "measured": ["Measured at an unlisted temperature: a = 6.886 Å and c = 8.438 Å (Schimek et al., Journal of Solid State Chemistry, 1996; COD 1509659). The relaxed volume is 7.3% larger. In the measured cell, the relaxed fractional coordinates put every atom within 0.07 Å of its measured place."], "notes_on_the_results": {"notes": ["Relaxed KAg₂SbS₄: space group I-42m, 8 atoms in the primitive cell, 26.82 Å³ per atom, 3.91 g/cm³", "Neighbours: K has 8 S (4 at 3.25 and 4 at 3.67 Å) [KS₈ triangular dodecahedron]. Ag has 4 S at 2.66 Å [AgS₄, with angles of 96 and 141°]. Sb has 4 S at 2.36 Å [SbS₄ tetrahedron]. S has 1 Sb at 2.36 Å, 2 Ag at 2.66 Å and 2 K at 3.25 and 3.67 Å.", "Formation energy: −0.570 eV per atom, from bcc K (space group Im-3m), fcc Ag (space group Fm-3m), rhombohedral Sb (space group R-3m) and orthorhombic S₈ (space group Fddd).", "Magnetism: no moments survive from a start with parallel spins.", "Band gap (LAK): 1.14 eV, indirect, from the zone-boundary point k = (0, 0, 1) to Γ. The least direct gap is 1.89 eV, at Γ. Here k is in the reciprocal axes of the conventional cell."]}, "run_times": {"this_calculation": ["VASP, LAK single point, 2 runs (8 atoms): 1.8 min (3×3×3 k-mesh, spin-polarised, light settings) and 2.8 min (5×5×5 k-mesh) on 4 vCPUs (Intel Xeon).", "The learned potential PET-OMat, finite-difference Hessian to precondition DFT's relaxation (8 atoms): 11 s on 4 vCPUs (AMD EPYC).", "VASP, LAK relaxation (8 atoms, 3×3×3 k-mesh, 4 steps): 4.0 min on 4 vCPUs (Intel Xeon).", "VASP, LAK single point with band energies (8 atoms, 75 k-points, bands at 72 k-points): 9.3 min on 4 vCPUs (Intel Xeon).", "Together these used 72 vCPU-minutes."]}}